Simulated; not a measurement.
{"formula": "NbN", "space_group": "Fm-3m", "property": "dilute substitutional solute", "of": {"solute": "Bi"}, "method": {"name": "r²SCAN supercell, relaxed in a fixed cell and corrected for its strain", "program": "dft", "known_error": "In pure non-magnetic metals, plain r²SCAN missed 22 measured heats of solution by 0.13 eV on average and up to 0.5, 32 changes of volume by 0.6 Å³ and up to 3.8, with transition metals' the worst, and 18 bindings with a vacancy by 0.07 eV and up to 0.2, and all three heats at saturation were 0.3 to 0.7 eV too high; no compound was checked."}, "notes": ["One atom of Bi took the place of one of Nb or N in a supercell of 54 atoms that repeats every 9.4 Å, and the atoms were relaxed in the fixed cell. Each of two unlike sites was calculated.", "No site between the atoms was calculated. Each relaxation kept its starting symmetry, so a lower form with less would have been missed. Zero-point motion and the entropy of vibrations are left out.", "The remaining notes are on the crystal's structure and ground state.", "A real form can lie above another if it is made at high pressure or temperature. DFT can also misrank two forms, as r²SCAN puts rutile above anatase, and hcp Co above bcc."], "caution": "Some of these results are doubtful; see the notes after them.", "values": {"replaces": "Nb", "heat_of_solution_from_its_element_eV": 4.54, "chemical_potential_of_the_replaced_atom_for_that_heat_from_its_element_eV": -0.69, "heat_of_solution_at_saturation_eV": 4.54, "change_of_volume_Å3_per_solute_atom": 16.8, "strongest_binding_with_a_neighbouring_vacancy_that_is_not_rare_at_that_chemical_potential_eV": null}, "structure": {"cell": {"a": 4.411}, "sites": [["Nb", "4a", 0, 0, 0], ["N", "4b", 0.5, 0.5, 0.5]], "relaxed_in": "r²SCAN", "starting_structure": "a measured one from the Crystallography Open Database"}, "ground_state": {"method": "r²SCAN", "program": "dft", "energy_above_hull_meV_per_atom": 231, "magnetic_order": "none"}, "notes_on_the_results": {"notes": ["With a vacancy of N at 2.21 Å, a check fails. The crystal itself has a lower form, into which the defect lets it relax. With the atom put back, the supercell of 54 atoms relaxes to 21 meV per atom under the crystal, or 1.16 eV in all. There N has moved furthest, by 0.24 Å, and to within 0.1 Å the space group is I4mm. So any figure below for the binding energy is only as calculated, and doesn't count as a value.", "Its heat of solution on Nb is 4.54 eV, counted from rhombohedral Bi (space group R-3m). That is for the growth of the host that favours the solute most, with a chemical potential, counted from the element at 0 K, of −0.69 eV for Nb, in equilibrium with solid Nb₅N₆ from the Materials Project. It would be 8.24 eV on N, in the growth that favours each. None of the compounds of Bi that were calculated would form first in that growth, so the heat at saturation is the same. The higher that is, the less dissolves. The host lies 128 meV per atom above its competing phases, which set the chemical potentials. Its own atoms' are on average that much higher, and one element's may be several times that, which would shift the heats.", "Relaxing moves the nearest atoms: 6 N by 0.19 Å outwards on average. By the cell's stress and the host's bulk modulus, each atom of Bi would swell the crystal by 16.8 Å³, or 156% of a mean atom's volume. For the fixed cell's strain, 0.32 eV has been taken off its energy there. For so large a misfit, larger cells changed the heats by up to 0.2 eV in our tests. No moment was put on the solute.", "Its binding energy with a vacancy of N at 2.21 Å is −1.30 eV, so they repel. There the Bi, which is on Nb, moves 0.53 Å towards the empty site, which is 24% of the way. With other neighbours it is −1.15 eV for Nb at 3.12 Å. Each is counted from the solute and the vacancy in cells of their own, with every cell corrected for its strain. A lone vacancy takes −1.14 eV on N and −0.74 eV on Nb, in the growth for which the heat of solution is given. A kind that takes over 0.3 eV more than the cheapest is rare, and its binding doesn't count.", "With a vacancy of Nb at 3.12 Å, a check fails. The crystal itself has a lower form, into which the defect lets it relax. With the atom put back, the supercell of 54 atoms relaxes to 26 meV per atom under the crystal, or 1.38 eV in all. There Nb has moved furthest, by 0.24 Å, and to within 0.1 Å the space group is Imm2. The electrons or holes that it frees crowd the bands of so small a supercell, which can make its energy far too high. That bears on no value, but does on any figure above for that site or pair.", "The remaining notes are on the crystal's structure and ground state.", "The crystal lies 231 meV per atom above another structure of this formula, one built by analogy with a form of TaN, in space group P-62m.", "Another structure of this formula, one from the Materials Project in space group P-6m2, lies 225 meV per atom below the crystal."]}, "run_times": {"this_property": ["Choice of a supercell: 3 s on 16 vCPUs (AMD EPYC).", "r²SCAN single point, 5 runs: from 5 s (2 atoms, 18×18×18 k-mesh) to 57 s (53 atoms, 6×6×6 k-mesh) on 4 vCPUs, summing to 1.8 min.", "r²SCAN single point, 12 runs: from 12 s (54 atoms, 3×3×3 k-mesh, spin-polarised) to 97 s (53 atoms, 6×6×6 k-mesh) on 16 vCPUs (AMD EPYC), summing to 7.5 min.", "r²SCAN relaxation in a fixed cell, 10 runs (3×3×3 k-mesh): from 11 s (54 atoms, 4 steps) to 77 s (53 atoms, 13 steps) on 16 vCPUs, summing to 5.2 min.", "r²SCAN relaxation in a fixed cell (53 atoms, 3×3×3 k-mesh, 8 steps): 3 s on one H100 GPU.", "r²SCAN relaxation in a fixed cell (54 atoms, 3×3×3 k-mesh, 4 steps): 23 s on 4 vCPUs (AMD EPYC 9R45).", "Together these used 3.6 vCPU-hours and 3 s of an H100.", "Its runs, timed or not, include those on the perfect crystal, but not any shared ones behind its elements' energies and its competing phases."]}}